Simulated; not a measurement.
{"formula": "C16H38Br2N2O2", "space_group": "P-1", "property": "band gap under pressure", "method": {"name": "r²SCAN+rVV10, from cells of slightly less and more volume with the shape and atoms relaxed, at 0 K", "program": "dft", "known_error": "In our tests of r²SCAN on nine mostly stiff crystals without moments, the gap's dE/d ln V was on average 1.0 eV from the measured one and its dE/dP 7 meV per GPa, though a soft crystal's error per GPa can be many times that."}, "notes": ["Its molecules, chains or layers are only weakly bound to one another, so the modulus, and any slope per GPa, is rough.", "The remaining notes are on the crystal's structure and ground state.", "In a crystal of molecules, the gap in r²SCAN+rVV10 was typically 35 to 45% narrower than by G₀W₀ in our tests."], "structure": {"cell": {"a": 8.214, "b": 7.932, "c": 8.557, "alpha": 82.84, "beta": 77.31, "gamma": 65.45}, "sites": [["C", "2i", 0.0532, 0.1408, 0.3493], ["C", "2i", 0.0614, 0.2884, 0.2196], ["C", "2i", 0.2527, -0.0021, 0.3394], ["C", "2i", 0.255, 0.3784, 0.3434], ["C", "2i", 0.3061, 0.3712, 0.0481], ["C", "2i", 0.3642, 0.0773, 0.21], ["C", "2i", 0.4176, 0.4801, 0.4982], ["C", "2i", 0.4322, 0.3967, 0.3412], ["H", "2i", 0.0011, 0.1987, 0.4683], ["H", "2i", 0.0357, 0.9212, 0.6722], ["H", "2i", 0.0376, 0.5703, 0.7553], ["H", "2i", 0.0547, 0.2511, 0.1032], ["H", "2i", 0.127, 0.8289, 0.0801], ["H", "2i", 0.1438, 0.5158, 0.3422], ["H", "2i", 0.2068, 0.9217, 0.932], ["H", "2i", 0.2223, 0.301, 0.4516], ["H", "2i", 0.2258, 0.5201, 0.0513], ["H", "2i", 0.2708, 0.8628, 0.3042], ["H", "2i", 0.2944, -0.0192, 0.4551], ["H", "2i", 0.28, 0.3124, 0.9524], ["H", "2i", 0.295, 0.6093, 0.5157], ["H", "2i", 0.3746, 0.0286, 0.0931], ["H", "2i", 0.3991, 0.3855, 0.5988], ["H", "2i", 0.4506, 0.3409, 0.0319], ["H", "2i", 0.4587, 0.4866, 0.24], ["H", "2i", 0.4993, 0.0512, 0.2297], ["H", "2i", 0.4514, 0.7379, 0.6723], ["O", "2i", 0.2414, 0.8175, 0.0093], ["N", "2i", 0.2507, 0.2832, 0.2029], ["Br", "2i", 0.1413, 0.1795, 0.7594]], "relaxed_in": "r²SCAN+rVV10", "starting_structure": "a measured one from the Crystallography Open Database"}, "values": {"gap_slope_with_pressure_meV_per_GPa": 250, "gap_slope_with_log_volume_eV": -3.3, "least_direct_gap_slope_with_log_volume_eV": -3.88, "hydrostatic_bulk_modulus_GPa": 13.2}, "ground_state": {"method": "r²SCAN+rVV10", "program": "dft", "energy_above_hull_meV_per_atom": 90, "band_gap_eV": 5.57, "magnetic_order": "none"}, "notes_on_the_results": {"notes": ["With 2% less and more volume (steps of 0.02 in ln V), and the shape and atoms relaxed, the pressure changes by +0.28 and −0.24 GPa, which is a bulk modulus of 13.2 GPa. Each 1% of volume changes a by 0.17%, b by 0.34% and c by 0.35%, and the angles too.", "The r²SCAN+rVV10 gap changes by +66 meV when squeezed and by −66 meV when stretched, so dE/d ln V is −3.30 eV and dE/dP is 250.5 meV per GPa.", "The least direct gap changes by +78 meV when squeezed and by −77 meV when stretched, so its dE/d ln V is −3.88 eV and its dE/dP is 294.3 meV per GPa.", "The remaining notes are on the crystal's structure and ground state.", "Its volume ends 7% smaller than in the measured structure from which it began. The calculation leaves out thermal and zero-point expansion."]}, "run_times": {"this_property": ["r²SCAN+rVV10 relaxation in a fixed cell, 11 runs (60 atoms, 100 k-points): from 23 s (1 step) to 2.0 min (6 steps) on 16 vCPUs, summing to 10 min.", "r²SCAN+rVV10 single point with band energies, 3 runs (60 atoms, 3×3×3 k-mesh, bands at 53 k-points): 9 to 16 s each on 16 vCPUs, summing to 41 s.", "Together these used 3.0 vCPU-hours."]}}